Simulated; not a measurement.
{"formula": "Ca6BiO8", "space_group": "Fm-3m", "property": "plasma frequency and Fermi velocity", "method": {"name": "r²SCAN", "program": "The DFT code and BoltzTraP2 26.3.1", "known_error": "In our tests on 28 metals, its plasma frequencies missed the measured ones by 13% in the median and were mostly too high, most of all in the magnets Fe and FeSn, at 1.7 and 2.6 times the measured."}, "notes": ["BoltzTraP2 interpolated the bands from 45 irreducible k-points. The sums over the Fermi surface are at 300 K, without spin–orbit coupling. The plasma frequency is Drude's, unscreened. All electrons are taken to have one mean free path λ, which isn't calculated. Correlations that make electrons heavier are left out.", "These are the figures of the magnetic order that is given, and can change much with that order.", "The remaining notes are on the crystal's structure and ground state.", "Without a U, r²SCAN can turn an insulating oxide or halide with moments into a metal.", "r²SCAN can give a metal moments that are too large, or that the real one lacks, and can choose the wrong order."], "caution": "The crystal's structure or ground state is in some doubt; see the notes after the results.", "values": {"plasma_frequency_eV": 1.42, "rms_fermi_velocity_1e5_m_per_s": 2.33, "resistivity_times_mean_free_path_1e-16_ohm_m2": 60.5, "spin_polarisation_of_current_percent": -19}, "structure": {"cell": {"a": 9.632}, "sites": [["Ca", "24d", 0, 0.25, 0.25], ["Bi", "4a", 0, 0, 0], ["O", "8c", 0.25, 0.25, 0.25], ["O", "24e", 0.2325, 0, 0]], "relaxed_in": "r²SCAN", "starting_structure": "a calculated one from the Alexandria database"}, "ground_state": {"method": "r²SCAN", "program": "dft", "energy_above_hull_meV_per_atom": 51, "magnetic_order": "ferromagnetic", "kind_of_order_is_decided_in_this_method": false}, "notes_on_the_results": {"notes": ["The mean plasma frequency is 0.90 eV for the majority spin and 1.10 eV for the minority spin, which add in squares. In these sums the two spins have 0.14 and 0.07 states per eV and atom, with root-mean-square velocities of 1.80 and 3.15 × 10⁵ m/s. With one relaxation time, the current's spin polarisation is 19%, in favour of the minority spin.", "The remaining notes are on the crystal's structure and ground state.", "The magnetic order is undecided, since the lowest states are too close to rank with confidence.", "The ground state's Fermi level lies about 1.1 eV above a gap of about 1.3 eV, with 1 electron between them for every 15 atoms, and about 0.4 eV below a gap of about 2.3 eV, with 1 hole between them for every 15 atoms.", "By the formula's charges, its Bi has a partly filled s shell, so in the real crystal those ions may split into two valences, and have no moments. In our tests the lowest forms of BaBiO₃, SrBiO₃ and BiO₂ had two Bi sites and no moments."]}, "run_times": {"this_property": ["r²SCAN single point with band energies, 3 runs (15 atoms, 432 k-points, spin-polarised): from 11 s (bands at 45 k-points) to 40 s (bands at 320 k-points) on 16 vCPUs (AMD EPYC), summing to 63 s.", "BoltzTraP2, band interpolation and Boltzmann transport, 2 runs (15 atoms, 2 bands): 2 s (20 irreducible k-points) and 2 s (45 irreducible k-points) on 4 vCPUs (AMD EPYC).", "Together these used 17 vCPU-minutes."]}}